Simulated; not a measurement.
{"formula": "KCd2Zn2P3", "space_group": "R-3m", "property": "band gap under pressure", "method": {"name": "r²SCAN, from cells of slightly less and more volume with the shape and atoms relaxed, at 0 K", "program": "dft", "known_error": "In our tests of r²SCAN on nine mostly stiff crystals without moments, the gap's dE/d ln V was on average 1.0 eV from the measured one and its dE/dP 7 meV per GPa, though a soft crystal's error per GPa can be many times that."}, "structure": {"cell": {"a": 4.088, "c": 37.237}, "sites": [["K", "3a", 0, 0, 0], ["Cd", "6c", 0, 0, 0.1999], ["Zn", "6c", 0, 0, 0.4037], ["P", "3b", 0, 0, 0.5], ["P", "6c", 0, 0, 0.2695]], "relaxed_in": "r²SCAN", "starting_structure": "a calculated one, made by putting other elements into a structure from the Materials Project or the Crystallography Open Database and relaxing it with the learned potential PET-OMat"}, "values": {"gap_slope_with_pressure_meV_per_GPa": 76.2, "gap_slope_with_log_volume_eV": -3.76, "least_direct_gap_slope_with_log_volume_eV": -3.76, "hydrostatic_bulk_modulus_GPa": 49.4}, "ground_state": {"method": "r²SCAN", "program": "dft", "energy_above_hull_meV_per_atom": 0, "band_gap_eV": 0.79, "magnetic_order": "none"}, "notes_on_the_results": {"notes": ["With 2% less and more volume (steps of 0.02 in ln V), and the shape and atoms relaxed, the pressure changes by +1.03 and −0.95 GPa, which is a bulk modulus of 49.4 GPa. Each 1% of volume changes a by 0.24% and c by 0.53%.", "The r²SCAN gap changes by +75 meV when squeezed and by −75 meV when stretched, so dE/d ln V is −3.76 eV and dE/dP is 76.2 meV per GPa.", "The gap stays direct, so the least direct gap has nearly the same slope.", "The remaining notes are on the crystal's structure and ground state.", "At its size, the gap in r²SCAN is typically 20 to 40% too narrow, by our tests, and can be under half the real one."]}, "run_times": {"this_property": ["r²SCAN relaxation in a fixed cell, 5 runs (8 atoms, 256 k-points): from 6 s (4 steps) to 10 s (3 steps) on 16 vCPUs (Intel Xeon), summing to 41 s.", "r²SCAN single point with band energies, 3 runs (8 atoms, 128 k-points, bands at 22 k-points): 10 to 11 s each on 4 vCPUs (Intel Xeon), summing to 31 s.", "Together these used 13 vCPU-minutes."]}}